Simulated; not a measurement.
{"conductor": "Rh (fcc)", "space_group": "Fm-3m (225)", "shape": "a free-standing (111) film", "atoms_in_the_bare_cut's_repeat": "Rh3", "cover_on_the_upper_face": "N", "nominal_thickness_nm_at_r²SCAN's_lattice": 0.66, "series": ["The (111) films of Rh (fcc), with N on the upper face", "Covers on the 0.66 nm (111) film of Rh (fcc)"], "about": "The ballistic conductance counts the channels that are open along the current, with the atoms at rest. It's the most that this perfect periodic structure could pass, with ideal contacts, and isn't a resistivity: a real line conducts far less once it's longer than a mean free path, and roughness can scatter its surface's states most.", "method": "Plane-wave PAW DFT in VASP, in r²SCAN, PBEsol and RPBE, at 450 eV, with the datasets N and Rh_pv, about 13 Å of vacuum and no dipole correction. The structure is r²SCAN's, and in PBEsol and RPBE it's scaled evenly to that method's own bulk volume, without being relaxed again. The self-consistent run, which gives the work function, has a Gaussian smearing of 0.06 eV, and k-points that span 60 Å or more. In its fixed potential we took the bands and their slopes at 1514 k-points in r²SCAN, on a mesh that is 3 times as fine near the Fermi level. Our own script then continued each level linearly across its cell of that mesh, found the chemical potential at 300 K, and averaged the number of open channels over the electrons' energies. The bulk's values are calculated likewise, along the same direction. The nominal thickness is that of a layer that holds the conductor's atoms at the bulk's mean volume for an atom. The adsorption energy is over the bare film and half of a molecule of N2, at 0 K and with no zero-point energy, so a negative one binds. 1 fΩ m² is 10⁻¹⁵ Ω m², and one quantum is 77.5 µS.", "structure_found_by": "It's a flat cut through the crystal. It keeps r²SCAN's bulk lattice along its plane, in the shortest repeat. PBEsol relaxed all its atoms, both as cut and from a shaken start with no symmetry. The shaken one ended no lower, to within 4 meV, so r²SCAN then relaxed the other. Longer repeats and other packings weren't searched, so it needn't be the lowest form, and a real film might reconstruct or break up. One N atom in each 2 of those repeats was then set on the upper face at 6 places in turn, and the whole film was shaken and relaxed in PBEsol. Those ended up to 0.19 eV apart, and r²SCAN relaxed the lowest, in any symmetry that it nearly had and that cost it no energy. It did the same for the next that was over 0.02 eV higher, and this is the lower of the two. Other coverages, other orders and starts beneath the face weren't tried. The cover has one atom in every 2 repeats of the bare film, or 8.0 per nm². It's perfectly ordered, so it changes the bands but scatters nothing. Its atoms lie 2.7 Å apart, in rows that are 4.7 Å apart and run at 60° to [10-1] and 30° to [1-21]. r²SCAN's relaxation has 0.1 eV of smearing, and k-points that span 40 Å or more. With those it also tried a start with parallel moments and one with mixed signs. The cell is 0.004 eV lower with moments, so it was relaxed again with them, and the other methods start from those. Each method's final run also started from larger moments, whose state is taken, with no further relaxation, if it's over 3 meV lower. Another magnetic order may be lower still.", "tests": "Our sums gave free electrons' exact conductance within 1% in one, two and three dimensions, but they can miscount at a node or a small gap, usually upwards, unless the mesh there is very fine. Several metals' bulk conductances are within about 1% of those that a second code, our DFT code, gave by another method, and CoSi's and CuAl2's within 3%. A finer mesh moved most tested bulks' by at most about 1%. In seven films, of Cu, Ru, Mo, NiAl, MoP, CoSi and NbAs, a cutoff of 600 eV, 5 Å more vacuum, denser k-points or a finer mesh for the bands moved r²SCAN's conductance by at most 1.1%, its excess energy by 0.4% and its work function by 0.03 eV (0.7%). ", "lab_check": "The conductance hasn't been checked against measurements. The work functions missed our check, on 24 clean faces of ten elements, in films of 1.5 nm or more, against Derry, Kern and Worth's recommended values (as arXiv:1902.07811 quotes them). On average r²SCAN's were 0.28 eV (5.9%) off, PBEsol's 0.20 eV (4.2%) and RPBE's 0.41 eV (8.7%), mostly too low, where our mark was 5%. Their changes between faces were 38 to 43% off, against a mark of 35%, though about 89% had the right sign.", "doubts": ["Some of these results are doubtful; see the notes after them."], "results": {"r²SCAN": {"ballistic_conductance_along": {"[10-1]": {"in_quanta_of_2e2_over_h_per_nm_of_width": 11.0, "per_area_of_the_cross_section_per_fOhm_m2": 1.3, "the_bulk's_per_fOhm_m2": 2.31, "over_the_bulk's": 0.56, "over_the_bare_film's": 0.616, "quanta_with_the_chemical_potential_shifted_by_eV": {"-0.2": 12.3, "-0.1": 11.8, "+0.1": 10.8, "+0.2": 11.0}, "percent_in_the_up_spin": 48, "conductivity_over_the_bulk's_if_all_states_had_one_lifetime": 0.323}, "[1-21]": {"in_quanta_of_2e2_over_h_per_nm_of_width": 11.6, "per_area_of_the_cross_section_per_fOhm_m2": 1.37, "the_bulk's_per_fOhm_m2": 2.31, "over_the_bulk's": 0.593, "over_the_bare_film's": 0.672, "quanta_with_the_chemical_potential_shifted_by_eV": {"-0.2": 12.6, "-0.1": 12.1, "+0.1": 11.5, "+0.2": 11.6}, "percent_in_the_up_spin": 48, "conductivity_over_the_bulk's_if_all_states_had_one_lifetime": 0.37}}, "density_of_states_at_the_chemical_potential_per_eV_and_atom_of_the_conductor": 1.29, "the_bulk's_density_of_states": 1.23, "mean_of_the_two_faces'_work_functions_eV": 5.58, "adsorption_energy_eV_per_atom": 0.07, "moments_in_the_atoms'_spheres_muB": {"least": -0.02, "most": 0.22, "sum": 0.59}}, "PBEsol": {"lengths_scaled_by": 0.9935, "ballistic_conductance_along": {"[10-1]": {"in_quanta_of_2e2_over_h_per_nm_of_width": 11.7, "per_area_of_the_cross_section_per_fOhm_m2": 1.39, "the_bulk's_per_fOhm_m2": 2.33, "over_the_bulk's": 0.598, "over_the_bare_film's": 0.656, "quanta_with_the_chemical_potential_shifted_by_eV": {"-0.2": 12.3, "-0.1": 12.0, "+0.1": 10.7, "+0.2": 10.9}, "conductivity_over_the_bulk's_if_all_states_had_one_lifetime": 0.321}, "[1-21]": {"in_quanta_of_2e2_over_h_per_nm_of_width": 12.1, "per_area_of_the_cross_section_per_fOhm_m2": 1.43, "the_bulk's_per_fOhm_m2": 2.32, "over_the_bulk's": 0.617, "over_the_bare_film's": 0.695, "quanta_with_the_chemical_potential_shifted_by_eV": {"-0.2": 12.8, "-0.1": 12.7, "+0.1": 11.3, "+0.2": 11.5}, "conductivity_over_the_bulk's_if_all_states_had_one_lifetime": 0.364}}, "density_of_states_at_the_chemical_potential_per_eV_and_atom_of_the_conductor": 1.59, "the_bulk's_density_of_states": 1.24, "mean_of_the_two_faces'_work_functions_eV": 5.65, "adsorption_energy_eV_per_atom": -0.15, "moments_in_the_atoms'_spheres_muB": "none"}, "RPBE": {"lengths_scaled_by": 1.0128, "ballistic_conductance_along": {"[10-1]": {"in_quanta_of_2e2_over_h_per_nm_of_width": 11.4, "per_area_of_the_cross_section_per_fOhm_m2": 1.33, "the_bulk's_per_fOhm_m2": 2.26, "over_the_bulk's": 0.586, "over_the_bare_film's": 0.648, "quanta_with_the_chemical_potential_shifted_by_eV": {"-0.2": 12.4, "-0.1": 11.7, "+0.1": 10.5, "+0.2": 10.9}, "conductivity_over_the_bulk's_if_all_states_had_one_lifetime": 0.314}, "[1-21]": {"in_quanta_of_2e2_over_h_per_nm_of_width": 11.8, "per_area_of_the_cross_section_per_fOhm_m2": 1.37, "the_bulk's_per_fOhm_m2": 2.26, "over_the_bulk's": 0.608, "over_the_bare_film's": 0.69, "quanta_with_the_chemical_potential_shifted_by_eV": {"-0.2": 12.6, "-0.1": 12.4, "+0.1": 11.2, "+0.2": 11.6}, "conductivity_over_the_bulk's_if_all_states_had_one_lifetime": 0.361}}, "density_of_states_at_the_chemical_potential_per_eV_and_atom_of_the_conductor": 1.74, "the_bulk's_density_of_states": 1.38, "mean_of_the_two_faces'_work_functions_eV": 5.39, "adsorption_energy_eV_per_atom": 0.38, "moments_in_the_atoms'_spheres_muB": "none"}}, "agreement_on_the_conductance_per_area": {"[10-1]": {"range_across_methods_as_percent_of_their_mean": 7, "it_is": "below the bulk's in every method"}, "[1-21]": {"range_across_methods_as_percent_of_their_mean": 5, "it_is": "below the bulk's in every method"}}, "inside_the_film": {"about": "In r²SCAN. The shares of the conductance along [10-1] weigh each state by its projections on the atoms' spheres, which favour d orbitals.", "layers": 3, "spacings_of_the_top_layers_in_the_bulk_and_here_A": [[2.197, 2.258], [2.197, 2.146]], "the_cover": {"atoms_per_nm2": 8.0, "height_over_the_conductor's_highest_atom_A": 1.08, "bonds_within_1.25_times_its_shortest_A": {"Rh": [1.85, 1.94, 1.94]}, "percent_of_the_conductance": 1.7}, "percent_of_the_conductance_by_layer_from_the_top": [["Rh2", 24.6], ["Rh2", 36.7], ["Rh2", 37.0]]}, "structure_in_r²SCAN": {"repeat_A": [[4.0353, 2.3298, 0.0], [-1.3451, 2.3298, 0.0]], "currents'_directions": {"[10-1]": [1.0, 0.0, 0.0], "[1-21]": [0.0, -1.0, 0.0]}, "atoms_A": [["Rh", 2.566, 1.562, 7.597], ["Rh", 1.226, 0.789, 9.683], ["Rh", -0.111, 0.017, 11.957], ["Rh", 3.911, 3.892, 7.565], ["Rh", 2.569, 3.117, 9.771], ["Rh", 1.261, 2.362, 12.013], ["N", 1.158, 0.749, 13.089]], "their_moments_muB": [0.12, 0.16, 0.03, 0.23, 0.09, 0.06, -0.02]}, "notes_on_the_results": {"doubts": ["It has moments in r²SCAN, unlike the bulk in these runs. r²SCAN tends to overestimate a metal's moments, so they may be too large or spurious.", "The methods differ by over half on the largest moment, which is part of their spread.", "In r²SCAN the cover is unstable to its molecules at this coverage."]}, "run_times": ["r²SCAN relaxation of a bulk crystal, in VASP, 2 runs (1 atoms): 15 to 30 s each on 16 vCPUs (AMD EPYC).", "r²SCAN bands of a bulk crystal, in VASP (1 atoms): 231 s on 16 vCPUs (Intel Xeon).", "PBEsol relaxation of a bulk crystal, in VASP, 2 runs (1 atoms): 5 to 12 s each on 16 vCPUs (AMD EPYC).", "PBEsol bands of a bulk crystal, in VASP (1 atoms): 99 s on 16 vCPUs (AMD EPYC).", "RPBE relaxation of a bulk crystal, in VASP, 2 runs (1 atoms): 14 to 16 s each on 16 vCPUs (AMD EPYC).", "RPBE bands of a bulk crystal, in VASP (1 atoms): 103 s on 16 vCPUs (AMD EPYC).", "PBEsol relaxation of a film, in VASP, 10 runs (3 to 7 atoms): 28 to 1,084 s each on 16 vCPUs (AMD EPYC, Intel Xeon).", "r²SCAN relaxation of a film, in VASP, 5 runs (3 to 7 atoms): 98 to 1,127 s each on 16 vCPUs (AMD EPYC, Intel Xeon).", "r²SCAN single point of a film, in VASP, 8 runs (3 to 7 atoms): 114 to 849 s each on 16 vCPUs (AMD EPYC, Intel Xeon).", "r²SCAN bands of a film, in VASP, 2 runs (3 to 7 atoms): 680 to 7,640 s each on 16 vCPUs (AMD EPYC, Intel Xeon).", "r²SCAN single point of a bulk crystal, in VASP (1 atoms): 71 s on 16 vCPUs (Intel Xeon).", "PBEsol bands of a film, in VASP, 2 runs (3 to 7 atoms): 296 to 2,784 s each on 16 vCPUs (AMD EPYC).", "PBEsol single point of a bulk crystal, in VASP (1 atoms): 22 s on 16 vCPUs (AMD EPYC).", "RPBE bands of a film, in VASP, 2 runs (3 to 7 atoms): 202 to 3,846 s each on 16 vCPUs (AMD EPYC).", "RPBE single point of a bulk crystal, in VASP (1 atoms): 17 s on 16 vCPUs (AMD EPYC).", "r²SCAN relaxation of a molecule, in VASP, 2 runs (2 atoms): 21 to 35 s each on 16 vCPUs (AMD EPYC).", "r²SCAN single point of a molecule, in VASP (2 atoms): 20 s on 16 vCPUs (AMD EPYC).", "PBEsol single point of a film, in VASP, 2 runs (3 to 7 atoms): 37 to 183 s each on 16 vCPUs (AMD EPYC).", "PBEsol relaxation of a molecule, in VASP, 2 runs (2 atoms): 8 to 25 s each on 16 vCPUs (AMD EPYC, Intel Xeon).", "PBEsol single point of a molecule, in VASP (2 atoms): 11 s on 16 vCPUs (AMD EPYC).", "RPBE single point of a film, in VASP, 2 runs (3 to 7 atoms): 62 to 315 s each on 16 vCPUs (AMD EPYC).", "RPBE relaxation of a molecule, in VASP, 2 runs (2 atoms): 7 to 18 s each on 16 vCPUs (AMD EPYC, Intel Xeon).", "RPBE single point of a molecule, in VASP (2 atoms): 19 s on 16 vCPUs (AMD EPYC)."]}